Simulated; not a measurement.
{"formula": "K2AcNpS4", "space_group": "P2/m", "property": "band gap", "method": {"name": "HSE06, without phonons or spin–orbit coupling", "program": "dft", "known_error": "We have no test on such magnets, and in our tests on four magnetic dioxides of actinides HSE06 missed the measured gap by 0.3 eV on average."}, "notes": ["Whether the gap is direct is judged in the zone of the magnetic cell, which is twice as large as the crystal's primitive cell and folds its bands.", "Spin–orbit coupling, which is left out, splits a partly filled f shell, and may change this gap markedly.", "The remaining notes are on the crystal's structure and ground state.", "A partly filled 5f shell has several states in r²SCAN, and a calculation can end in one that is up to 0.1 eV per atom above the lowest, with another gap and another ranking of the magnetic orders.", "The ground state's moments on neptunium are the spins alone, without the orbital moments that spin–orbit coupling brings. The real moments on neptunium, and their order, may be quite different, or they may vanish.", "r²SCAN puts the filled 5f levels of neptunium too high and the empty ones too low, so the real gap may be much wider than r²SCAN's.", "r²SCAN+rVV10 can choose the wrong magnetic order, or give one to a crystal that really has none."], "caution": "The crystal's structure or ground state is in some doubt; see the notes after the results.", "structure": {"cell": {"a": 7.426, "b": 4.277, "c": 7.694, "beta": 108.7}, "sites": [["K", "1a", 0, 0, 0], ["K", "1e", 0.5, 0.5, 0], ["Ac", "1f", 0, 0.5, 0.5], ["Np", "1g", 0.5, 0, 0.5], ["S", "2m", 0.2515, 0, 0.7164], ["S", "2n", 0.2743, 0.5, 0.2896]], "relaxed_in": "r²SCAN+rVV10", "starting_structure": "a calculated one from the Alexandria database"}, "values": {"band_gap_eV": 1.89, "gap_type": "direct", "least_direct_gap_eV": 1.89, "band_gap_with_spin_orbit_eV": null}, "ground_state": {"method": "r²SCAN+rVV10", "program": "dft", "energy_above_hull_meV_per_atom": 11, "band_gap_eV": 1.08, "band_gap_with_spin_orbit_eV": 0.84, "magnetic_order": "antiferromagnetic", "kind_of_order_is_decided_in_this_method": false}, "notes_on_the_results": {"notes": ["HSE06 with spin–orbit coupling isn't set up here for magnets. The change that the coupling makes in r²SCAN+rVV10 would leave a gap of 1.66 eV, but what it does to this partly filled shell there needn't hold in HSE06.", "The remaining notes are on the crystal's structure and ground state.", "The magnetic order is undecided, since the lowest states are too close to rank with confidence.", "The gap depends on the order: in r²SCAN+rVV10 and on the same k-points, another state, with a net moment of 4.0 μB per formula unit, has a gap that is 0.11 eV narrower."]}, "run_times": {"this_property": ["HSE06 single point with band energies, 2 runs (16 atoms, 18 k-points, bands at 8 k-points, spin-polarised): 18 to 19 min each on 32 vCPUs (Intel Xeon).", "PBEsol+U single point, with its SCF unconverged (16 atoms, 6 k-points, spin-polarised): 82 s on 4 vCPUs (Intel Xeon).", "PBEsol+U single point, 2 runs (16 atoms, 6 k-points, spin-polarised): 8 s to 3.2 min each on 4 vCPUs.", "PBEsol+U search for the lowest filling of the orbitals (16 atoms, 6 k-points, spin-polarised, light settings): 2.4 min on 4 vCPUs (Intel Xeon).", "Together these used 20 vCPU-hours."]}}